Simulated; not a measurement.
{"formula": "LaIn2Ga2", "space_group": "I4/mmm", "property": "optical response and colour of a metal", "method": {"name": "r²SCAN", "program": "dft", "known_error": "In our tests on 21 metals, its reflectance near 633 nm missed the measured one by 4 percentage points in the median, but by 19 to 28 in copper, TiN and AuAl₂, and in an earlier test by 38 in VN."}, "notes": ["The spectrum is that of independent particles, without local fields or spin–orbit coupling. The free electrons' damping isn't calculated, but taken as 0.1 eV. The transitions between bands are smeared by 0.1 eV, and their lifetimes, which would smooth peaks and dips, are left out.", "A reflectance is a flat surface's at normal incidence, and the colour is that of its mirror reflection in daylight. They and ε are means over polarisations. The film is free-standing and has that mean ε, and the sunlight is AM1.5G. The sphere is far smaller than the wavelength, and a value for a range is a mean over photon energy. The dip is the lowest clear local minimum from 390 to 750 nm, and its place is only rough.", "r²SCAN misplaces the f levels of La, so the transitions from or to them are unreliable.", "The lowest plasmon is taken as the first energy at which ε₁ rises through zero with an ε₂ under 2, or under 5 if that zero is sharp. The strongest peak of energy loss can lie far higher. Over 8 eV ε₁ often grazes zero, so the plasmon can be many eV wide, and another zero could have counted. Its energy hasn't been tested against measurement."], "values": {"unscreened_plasma_energy_of_free_electrons_eV": 5.3, "least_unscreened_plasma_energy_over_polarisations_eV": 4.88, "polarisation_of_plasmon_and_onset": "along c", "lowest_plasmon_eV": 12.26, "interband_onset_eV": null, "reflectance_percent": {"450 nm": 64, "550 nm": 59, "633 nm": 57, "650 nm": 58}, "permittivity_at_633_nm": {"ε1": -1.9, "ε2": 22}, "dip_in_reflectance": {"wavelength_nm": 630, "reflectance_percent": 57}, "interband_ε2": {"0.5 eV": 67, "0.75 eV": 52, "1 eV": 45, "1.25 eV": 45, "1.5 eV": 32, "2 eV": 22, "3 eV": 18, "5 eV": 5.6}, "plasmonic_quality_−ε1/ε2_at_633_nm": 0.09, "colour_CIELAB": {"L*": 81, "a*": 0, "b*": -4, "C*": 4}, "sunlight_absorbed_by_an_opaque_piece_percent": 33, "daylight_through_a_10_nm_film_percent": 17, "width_of_hyperbolic_range_eV": 0.0, "absorption_of_a_small_sphere_in_water_um2_per_um3": {"400 to 700 nm": 11, "700 to 1350 nm": 3.8}, "mean_interband_ε2_from_800_to_2500_nm": 47}, "structure": {"cell": {"a": 4.477, "c": 11.83}, "sites": [["La", "2a", 0, 0, 0], ["In", "4d", 0, 0.5, 0.25], ["Ga", "4e", 0, 0, 0.3958]], "relaxed_in": "r²SCAN", "starting_structure": "a calculated one from the Alexandria database"}, "ground_state": {"method": "r²SCAN", "program": "dft", "energy_above_hull_meV_per_atom": 53, "magnetic_order": "none"}, "notes_on_the_results": {"notes": ["The free electrons' plasma energy is 5.30 eV (4.9 across c and 6.1 along c). The plasmon is given for light polarised along c, where the crystal conducts best. With the transitions between bands, the lowest plasmon lies at 12.26 eV, where that polarisation's ε₁ rises through zero and ε₂, with the free electrons' part, is 0.18.", "Up to 8 eV, the mean ε₂ of the transitions between bands has a local peak of 26 at 2.5 eV. For light polarised along c, the ε₂ of the transitions between bands is already over 1 at 0.3 eV, the lowest energy that is looked at, so no onset is given. A clear window, in which it stays under 1 just above the plasmon, is looked for only where the plasmon lies under 5 eV.", "At 633 nm, by axis, ε is 1.4 + 23i across c and −8.5 + 19i along c. Depending on the polarisation, it reflects 55% across c and 63% along c, a contrast of 8 points.", "The absorption of a small sphere of it in water has no strong, clear peak between 0.5 and 5 eV, but rises to 67 μm² per μm³ by 5 eV. The sphere's plasmon needs ε₁ near −3.5 and a small ε₂.", "From 1.91 eV to 2.26 eV, ε₁ is negative for one polarisation and positive for another. But to count as hyperbolic it has to be larger in size than ε₂ in both, and no such range is 0.05 eV wide. Within that stretch it comes nearest at 2.04 eV, where ε is 2.1 + 25i across c and −7.3 + 20i along c."]}, "run_times": {"this_property": ["r²SCAN single point with independent-particle optics (5 atoms, 512 k-points, 78 bands, k·p interpolation between the k-points): 42 s on 4 vCPUs (AMD EPYC)."]}}